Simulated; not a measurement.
{"formula": "CrPt3", "space_group": "Pm-3m", "property": "relaxed structure and ground state", "method": {"name": "B3LYP", "program": "dft", "in_general": "The crystal is relaxed with density functional theory in a plane-wave PAW code, using B3LYP, a hybrid functional that was fitted to molecules, with a fifth of exact exchange, with spin. DFT starts from a learned potential's guess (PET-MAD or PET-OMat) where that lies near the starting structure, and from the starting structure too where the guess goes far. A few collinear magnetic orders are tried wherever a moment survives, and the relaxation keeps the starting symmetry unless such an order lowers it. All this is at 0 K, for perfectly ordered crystals, without zero-point energy, spin–orbit coupling, a Hubbard U or long-range dispersion forces. Here r²SCAN relaxes each crystal first and searches its magnetic orders. B3LYP then relaxes it again on a coarser k-mesh, and its energy is corrected to the usual mesh by the change that r²SCAN shows between the two. In HSE06, where we tested it, that leaves an error of about 2 meV per atom in an insulator, and up to 20 in a metal. Where both functionals give a crystal no moments and a gap of over 0.15 eV, and r²SCAN shows that the coarser mesh displaces its structure, that is corrected in the same way.", "caveats": ["In a magnetic alloy or element, B3LYP has several states of the d orbitals, and one of lower symmetry may lie below this one. In our tests in HSE06 one did in four of eight such metals, by 0.04 to 0.21 eV per atom. Opposed spins can themselves lower the symmetry and reach such a state, so the difference between the two orders may be off by as much."]}, "notes": ["In a magnetic alloy or element, B3LYP has several states of the d orbitals, and one of lower symmetry may lie below this one. In our tests in HSE06 one did in four of eight such metals, by 0.04 to 0.21 eV per atom. Opposed spins can themselves lower the symmetry and reach such a state, so the difference between the two orders may be off by as much.", "B3LYP began from r²SCAN's result, and ran on a coarser k-mesh. Its energy is corrected to the usual mesh by the change that r²SCAN shows between the two, which in a metal leaves it uncertain by 5 to 20 meV per atom."], "structure": {"cell": {"a": 3.977}, "sites": [["Cr", "1a", 0, 0, 0], ["Pt", "3c", 0, 0.5, 0.5]], "relaxed_in": "B3LYP", "starting_structure": "a measured one from the Crystallography Open Database", "before_relaxation": {"space_group": "Pm-3m", "cell": {"a": 3.873}, "sites": [["Cr", "1a", 0, 0, 0], ["Pt", "3c", 0, 0.5, 0.5]]}}, "values": {"volume_Å3_per_atom": 15.72, "density_g_per_cm3": 16.82, "formation_energy_eV_per_atom": -0.343, "band_gap_eV": 0.0, "magnetic_order": "antiferromagnetic", "net_spin_moment_μB_per_formula_unit": 0.0, "largest_atomic_spin_moment_μB": 3.36}, "measured": ["Measured at an unlisted temperature: a = 3.873 Å (Bronger and Klemm, Zeitschrift für anorganische und allgemeine Chemie 319, 58, 1962; COD 1524103). The relaxed volume is 8.3% larger."], "notes_on_the_results": {"notes": ["Relaxed CrPt₃: space group Pm-3m, 4 atoms in the primitive cell, 15.72 Å³ per atom, 16.82 g/cm³", "Neighbours: Cr has 12 Pt at 2.81 Å [cuboctahedron]. Pt has 4 Cr at 2.81 Å and 8 Pt at 2.81 Å [cuboctahedron]. The shortest Cr–Cr distance is 3.98 Å.", "Formation energy: −0.343 eV per atom, from antiferromagnetic bcc Cr (space group Im-3m) and fcc Pt (space group Fm-3m, ferromagnetic in the lowest state that our search found in B3LYP, unlike the real metal).", "Magnetism: antiferromagnetic, with no net moment. Spins are opposed in 1/6 of the Cr–Cr pairs at 3.98 Å and in 1/3 at 5.62 Å. The spins form (100) layers 4.0 Å apart, two up and two down. The moments within atomic spheres, whose radii are about 0.4 of each atom's shortest bond and so grow with it, are Cr ±3.36; Pt ±0.23, ±0.20 and 0.00 μB. r²SCAN searched the magnetic orders from five collinear starts, and its best with opposed spins was then relaxed in B3LYP, as were parallel spins. In B3LYP it lies 122 meV per Cr below them, give or take 80 on these k-meshes. In r²SCAN itself, the best order with opposed spins lies 3.1 meV per Cr below parallel spins.", "This state strains the crystal by up to 0.9%, which is averaged out in the structure above.", "r²SCAN had relaxed the crystal to 14.82 Å³ per atom.", "Band gap (B3LYP): none, so it is a metal."]}, "run_times": {"this_calculation": ["r²SCAN single point, 12 runs (spin-polarised): from 5 s (4 atoms, 128 k-points) to 53 s (16 atoms, 128 k-points) on 4 vCPUs (Intel Xeon), summing to 4.2 min.", "r²SCAN single point, 4 runs (16 atoms, spin-polarised): from 14 s (256 k-points, light settings) to 27 s (864 k-points) on 16 vCPUs (AMD EPYC), summing to 82 s.", "r²SCAN relaxation, 2 runs (spin-polarised, 4 steps): 9 s (4 atoms, 686 k-points) and 9 s (8 atoms, 7×7×7 k-mesh) on 4 vCPUs (Intel Xeon).", "r²SCAN relaxation, 2 runs (spin-polarised): 6 s (4 atoms, 3,456 k-points, 4 steps) and 44 s (16 atoms, 196 k-points, 5 steps) on 16 vCPUs (AMD EPYC).", "r²SCAN relaxation (8 atoms, 7×7×7 k-mesh, spin-polarised, 5 steps): 36 s on 16 vCPUs (AMD EPYC).", "r²SCAN single point, 2 runs (8 atoms, 9×9×9 k-mesh, spin-polarised): 15 to 27 s each on 16 vCPUs.", "B3LYP single point, 2 runs (16 atoms, 128 k-points, spin-polarised): 18 to 24 min each on 32 vCPUs.", "B3LYP single point, 2 runs (4 atoms, 8×8×8 k-mesh, spin-polarised): 98 s to 2.0 min each on 16 vCPUs (AMD EPYC).", "B3LYP relaxation (16 atoms, 128 k-points, spin-polarised, 6 steps): 24 min on 32 vCPUs (AMD EPYC).", "B3LYP relaxation (4 atoms, 8×8×8 k-mesh, spin-polarised, 6 steps): 4.4 min on 16 vCPUs (AMD EPYC).", "Together these used 39 vCPU-hours."]}}